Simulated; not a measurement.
{"formula": "La2TiO5", "space_group": "Pnma", "property": "point defect", "of": {"defect": "interstitial O"}, "method": {"name": "r²SCAN supercell at one k-point, searched from several starting structures in PBEsol, corrected for its size, and set against HSE06's band edges", "program": "VASP 6.6.1, with our DFT code for the band edges and the permittivity, and pydefect 0.10.1 for the correction", "known_error": "This sort of defect wasn't checked systematically, but donors' levels deeper than 0.1 eV were 0.4 eV from measured ones on average, and anion vacancies' 0.6 eV; formation energies were 0.5 eV off for Schottky and Frenkel pairs, nearly all in halides, and a like calculation of neutral oxygen vacancies was 0.8 eV off."}, "notes": ["Charges from 0 to −2 were calculated, in a supercell of 96 atoms whose images lie 11.0 Å apart. There, at one mean-value k-point, away from Γ, VASP relaxed nine defect structures with PBEsol, and then, with r²SCAN, the best at each charge that the defect held. A relaxation stops, often at its first step in the second functional, once it is predicted to gain under 4 meV more in the first or 8 meV in the second, and that gain is counted. One that runs out of steps may have up to 50 meV left. The size correction (after Kumagai and Oba) uses a static permittivity of 15 to 72 by axis.", "Each charge's spin was chosen at a k-point that splits degenerate levels, and in PBEsol unless another came close there, so a higher one may be the true one. Only its likeliest places were calculated, so a lower one may have been missed. Only the nearest neighbours are listed, so longer bonds may be left out. In such a compound of Ti, HSE06's gap may be too wide as well as too narrow, and the levels' depths err with it. The edges' error also passes into the formation energies of charged states, and of those with a shallow or localised carrier.", "The remaining notes are on the crystal's structure and ground state.", "In a wide-gap oxide of Ti, V, Nb, Ta, Mo or W, the gap in r²SCAN is typically 0 to 15% below the measured edge of absorption, by our tests."], "structure": {"cell": {"a": 11.038, "b": 3.929, "c": 11.431}, "sites": [["La", "4c", 0.096, 0.25, 0.2157], ["La", "4c", 0.1364, 0.25, 0.5608], ["Ti", "4c", 0.1935, 0.25, 0.8722], ["O", "4c", 0.0385, 0.25, 0.8299], ["O", "4c", 0.2264, 0.25, 0.0337], ["O", "4c", 0.2618, 0.25, 0.3758], ["O", "4c", 0.2811, 0.25, 0.7298], ["O", "4c", 0.4915, 0.25, 0.102]], "relaxed_in": "r²SCAN", "starting_structure": "a measured one from the Crystallography Open Database"}, "values": {"host_band_gap_eV": 5.12, "stable_charges": [0, -2], "further_charges_may_be_stable": true, "transition_levels": [{"charges": "0/-2", "above_valence_band_eV": 1.94, "below_conduction_band_eV": 3.18}], "formation_energy_with_fermi_level_at_valence_band_top_eV": {"0": 1.65, "-1": 3.79, "-2": 5.54}, "formation_energy_with_fermi_level_in_mid_gap_eV": 0.41, "growth_for_these_energies": {"favours_the_defect": "most", "chemical_potentials_from_elements_at_0_K_eV": {"O": -1.1}, "in_equilibrium_with": ["O₂ gas at 1000 K and 1 bar"]}, "opposite_growth": {"chemical_potentials_from_elements_at_0_K_eV": {"O": -5.24}, "in_equilibrium_with": ["solid La₂O₃ from the Materials Project", "solid LaTiO₃ from the Materials Project"], "adds_to_formation_energy_eV": 4.13}}, "ground_state": {"method": "r²SCAN", "program": "our DFT code", "energy_above_hull_meV_per_atom": 0, "magnetic_order": "none"}, "notes_on_the_results": {"notes": ["Aligned by the mean electrostatic potential, HSE06's valence-band top lies 0.69 eV below r²SCAN's, and its conduction-band bottom 0.60 eV above r²SCAN's, whose gap is 3.84 eV with the supercell's settings. Unless it is said below, a deep level stays put while those edges move, so its depth changes by that edge's shift.", "The level (0/−2) takes more than one electron at once (negative U), and there the charge −1 lies 0.20 eV higher.", "At a charge of −2, it has 1 Ti at 2.04 Å, 1 O at 2.47 Å and 5 La at 2.62 to 2.67 Å. At a charge of 0, it has 1 O at 1.48 Å.", "From its element at 0 K, whatever else that would form, it costs 1.10 eV less.", "At a charge of 0 the defect can capture an electron from the conduction-band bottom, which frees 2.99 eV. Its luminescence isn't settled, since with the atoms held the charge of −1 didn't stay on the defect, so these numbers are only for information. The atoms then rearrange, by 11.9 amu^½ Å in mass-weighted distance, and give 2.64 eV to phonons, so the emission peaks at 0.34 eV. Of that relaxation, 0.16 eV is the correction for the cell's size, mostly for the ions' polarisation beyond it. The motion and its forces are only those within the cell. An atom moves by 1.5 Å or more, so that distance is too long if a like site lies nearer. By the forces that set off that motion, the phonons' mean energy is 10 meV, and so the Huang–Rhys factor is 274. That makes the band 0.38 eV wide at half its height in the cold, and 0.88 eV at 300 K. The two states' parabolas cross 0.01 eV up, which is the classical barrier to capture without light. Any error in HSE06's gap passes into these energies. This capture is at the level (0/−1), 2.14 eV above the valence-band top and 2.99 eV below the conduction-band bottom. That isn't among the levels above, since the state at a charge of −1 misses being stable by 0.20 eV where it comes nearest. In that state, with one unpaired electron and 84% of the atoms' spin on two O, it has 3 O at 2.18 to 2.65 Å, 1 Ti at 2.39 Å and 3 La at 2.49 to 2.62 Å.", "No run was made at a positive charge, since the search stops where PBEsol shows no level of the defect's own for more holes, so such a state isn't ruled out.", "O₂ is taken as no richer than at 1000 K and 1 bar, and all else is at 0 K. With the Fermi level less than 2.36 eV below the conduction-band bottom its energy is below zero, so it would form until it had pushed the Fermi level back."]}, "run_times": {"this_property": ["Our DFT code, r²SCAN single point (32 atoms, 20 k-points): 21 s on 4 vCPUs (AMD EPYC).", "Our DFT code, HSE06 single point with band energies (32 atoms, 12 k-points, bands at 2 k-points): 4.9 min on 16 vCPUs (AMD EPYC).", "Our DFT code, r²SCAN single point with band energies (32 atoms, 48 k-points, bands at 4 k-points): 12 s on 16 vCPUs (AMD EPYC).", "Our DFT code, r²SCAN DFPT Γ-point phonons, permittivity and Born charges with their ground state (32 atoms, 20 k-points, further k-points of its own for the field's response): 1.9 min on 16 vCPUs (AMD EPYC).", "pydefect, finite-size charge corrections, 8 runs: 3 to 4 s each on 4 vCPUs (AMD EPYC), summing to 29 s.", "Its runs, timed or not, include those on the perfect crystal, and any on an element, but not those behind its hull of competing phases."]}}